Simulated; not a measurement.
{"formula": "K2Si2O5", "space_group": "Cc", "property": "relaxed structure and ground state", "method": {"name": "PBEsol", "program": "VASP 6.6.1", "in_general": "The crystal is relaxed with density functional theory in VASP, a plane-wave PAW code, using PBEsol, a GGA functional, with spin. DFT starts from a learned potential's guess (PET-MAD or PET-OMat) where that lies near the starting structure, and from the starting structure too where the guess goes far. A few collinear magnetic orders are tried wherever a moment survives, and the relaxation keeps the starting symmetry unless such an order lowers it. All this is at 0 K, for perfectly ordered crystals, without zero-point energy, spin–orbit coupling, a Hubbard U or long-range dispersion forces. VASP gives the energies, forces and stresses, and our own optimiser moves the atoms and the cell, with the stress corrected for the finite cutoff."}, "structure": {"cell": {"a": 16.578, "b": 11.247, "c": 9.99, "beta": 116.65}, "sites": [["K", "4a", 0, 0.015, 0], ["K", "4a", 0.0289, 0.2311, 0.7614], ["K", "4a", 0.0666, 0.4737, 0.9346], ["K", "4a", 0.1635, 0.2214, 0.5964], ["K", "4a", 0.3186, 0.2315, -0.007], ["K", "4a", 0.3681, 0.2407, 0.4027], ["Si", "4a", 0.1081, 0.272, 0.2109], ["Si", "4a", 0.2065, 0.0283, 0.3482], ["Si", "4a", 0.2239, 0.4816, 0.7977], ["Si", "4a", 0.3344, 0.0156, 0.6961], ["Si", "4a", 0.3452, 0.482, 0.6395], ["Si", "4a", 0.4515, 0.2527, 0.8009], ["O", "4a", 0.0462, 0.2976, 0.3014], ["O", "4a", 0.0491, 0.2418, 0.0401], ["O", "4a", 0.1255, 0.0566, 0.7533], ["O", "4a", 0.1673, 0.3751, 0.8163], ["O", "4a", 0.1661, 0.3955, 0.231], ["O", "4a", 0.1857, 0.1735, 0.3167], ["O", "4a", 0.2427, 0.0143, 0.532], ["O", "4a", 0.2595, 0.4396, 0.6724], ["O", "4a", 0.2973, 0.0015, 0.8246], ["O", "4a", 0.312, 0.4796, 0.4556], ["O", "4a", 0.3706, 0.1547, 0.71], ["O", "4a", 0.3861, 0.3952, 0.2161], ["O", "4a", 0.4063, 0.0848, 0.2199], ["O", "4a", 0.4199, 0.3715, 0.6911], ["O", "4a", 0.47, 0.2777, 0.9677]], "relaxed_in": "PBEsol", "starting_structure": "a measured one from the Crystallography Open Database", "before_relaxation": {"space_group": "Cc", "cell": {"a": 16.322, "b": 11.243, "c": 9.919, "beta": 115.97}, "sites": [["K", "4a", 0, 0.0149, 0], ["K", "4a", 0.0161, 0.2396, 0.7638], ["K", "4a", 0.0547, 0.4792, 0.95], ["K", "4a", 0.1553, 0.2254, 0.6055], ["K", "4a", 0.3037, 0.2333, 0.0013], ["K", "4a", 0.3578, 0.2432, 0.4129], ["Si", "4a", 0.1009, 0.27, 0.2184], ["Si", "4a", 0.1951, 0.0246, 0.3571], ["Si", "4a", 0.2157, 0.486, 0.8062], ["Si", "4a", 0.3231, 0.0186, 0.7031], ["Si", "4a", 0.3374, 0.4822, 0.6475], ["Si", "4a", 0.4413, 0.2522, 0.8048], ["O", "4a", 0.0373, 0.2969, 0.3052], ["O", "4a", 0.0428, 0.2431, 0.0485], ["O", "4a", 0.1147, 0.0592, 0.7687], ["O", "4a", 0.1551, 0.384, 0.8209], ["O", "4a", 0.1637, 0.3885, 0.2445], ["O", "4a", 0.1739, 0.1672, 0.3204], ["O", "4a", 0.2318, 0.0157, 0.5409], ["O", "4a", 0.2513, 0.4411, 0.6821], ["O", "4a", 0.2847, 0.0087, 0.8315], ["O", "4a", 0.3049, 0.4824, 0.4651], ["O", "4a", 0.3608, 0.1557, 0.713], ["O", "4a", 0.3781, 0.3965, 0.2247], ["O", "4a", 0.3949, 0.0816, 0.2278], ["O", "4a", 0.411, 0.3718, 0.6987], ["O", "4a", 0.4587, 0.2742, 0.9705]]}}, "values": {"volume_Å3_per_atom": 15.41, "density_g_per_cm3": 2.57, "formation_energy_eV_per_atom": -2.575, "band_gap_eV": 4.43, "least_direct_gap_eV": 4.43, "magnetic_order": "none"}, "measured": ["Measured at 150 K: a = 16.322 Å, b = 11.243 Å, c = 9.919 Å and β = 115.97° (Acta Crystallographica B, 1998; COD 2003026). The relaxed volume is 1.7% larger. In the measured cell, the relaxed fractional coordinates put every atom within 0.20 Å of its measured place."], "notes_on_the_results": {"notes": ["Relaxed K₂Si₂O₅: space group Cc, 54 atoms in the primitive cell, 15.41 Å³ per atom, 2.57 g/cm³", "Neighbours: K1 has 7 O at 2.58 to 3.20 Å [2 more O at 3.70 to 3.73 Å]. K2 has 6 O at 2.56 to 2.80 Å [KO₆ octahedron, angles 81 to 106°]. K3 has 6 O at 2.64 to 3.16 Å and 1 K at 3.14 Å [1 more O at 3.47 Å]. K4 and K6 have 8 O at 2.66 to 3.20 Å [1 more O at 3.42 to 3.47 Å]. K5 has 7 O at 2.65 to 3.27 Å [1 more O at 3.42 Å]. Si1, Si2, Si3, Si4, Si5 and Si6 have 4 O at 1.57 to 1.67 Å [SiO₄ tetrahedron, angles 99 to 118°]. O1, O6, O7, O8 and O9 have 2 Si at 1.66 to 1.67 Å (133 to 144° apart) and 2 K at 2.84 to 3.16 Å. O2, O4, O12, O13 and O15 have 1 Si at 1.58 Å and 4 K at 2.62 to 2.88 Å. O3 has 1 Si at 1.57 Å and 3 K (1 at 2.56, 1 at 2.58 and 1 at 2.68 Å). O5 has 2 Si at 1.64 and 1.65 Å (164° apart) and 1 K at 2.81 Å. O10 and O14 have 2 Si at 1.66 Å (139 to 141° apart) and 3 K at 2.95 to 3.27 Å. O11 has 2 Si at 1.66 Å (148° apart) and 2 K at 3.19 and 3.20 Å. The shortest Si–Si distance is 3.07 Å and K–Si 3.38 Å.", "Formation energy: −2.575 eV per atom, from bcc K (space group Im-3m), Si (space group Fd-3m) and O₂ molecules.", "Magnetism: no moments survive from a start with parallel spins.", "Band gap (PBEsol): 4.43 eV, direct, at Γ."]}, "run_times": {"this_calculation": ["The learned potential PET-MAD, first guess at the structure, which DFT may not use (54 atoms): 21 s on 4 vCPUs (AMD EPYC).", "VASP, PBEsol single point, 2 runs (54 atoms): 3.9 min (24 k-points) and 5.0 min (9 k-points, spin-polarised, light settings) on 32 vCPUs (AMD EPYC).", "The learned potential PET-OMat, finite-difference Hessian to precondition DFT's relaxation (54 atoms): 22 s on 4 vCPUs (Intel Xeon).", "VASP, PBEsol relaxation (54 atoms, 9 k-points, 7 steps): 9.8 min on 32 vCPUs (AMD EPYC).", "VASP, PBEsol single point with band energies (54 atoms, 12 k-points, bands at 63 k-points): 15 min on 32 vCPUs (AMD EPYC).", "Together these used 18 vCPU-hours."]}}